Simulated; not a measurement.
{"formula": "Zr5Fe4Zn", "space_group": "P4/mmm", "property": "orbital make-up of the electronic states", "method": {"name": "r²SCAN, with Löwdin's projections of the states", "program": "our DFT code", "known_error": "In our tests on 61 crystals, our DFT code and VASP agreed within 0.05 eV on a centre and 1 point on a share nine times in ten, but another choice of orbitals often changes a share by 10 to 60% of itself, and typically moves a centre by 0.1 eV, or by 0.3 for an early metal's d and 0.7 for a metal's p."}, "notes": ["Our DFT code projects the states on free atoms' orbitals, made orthogonal by Löwdin's method, and our own script averages over energy, so counts and shares are approximate.", "A shell's centre is the mean energy of the middle 80% of its filled states, over all its element's atoms, and its marks are the means around their 10% and 90% points. Its count includes its share of the bonds, so a formally empty shell has one too.", "In our tests against measurement (in arXiv:1505.05245 and arXiv:2007.11150), r²SCAN put the d states of Zn and Cd 1.6 to 3.2 eV too high.", "Energies are from the Fermi level, and states are counted down to −12 eV, or −17 for Zr 4d and Zn 3d. A shell may have gaps between its marks, so its centre is a mean and needn't be a level. Weight in a distant band can pull a mark far out, and the centre too.", "Densities of states are of both spins, and are converged to about 5%, except beside narrow peaks and in dips. Those at the Fermi level are averaged over about 0.1 eV, so beside a steep edge they take in its tail.", "The rest of the states lies in shells that aren't named, such as most elements' outer s, or in no orbital, as between the atoms. Most metals' empty p shells aren't projected on, so their neighbours' counts and shares take in part of that weight.", "The remaining notes are on the crystal's structure and ground state.", "r²SCAN puts the magnetic metals Cr, Fe and Co too low in energy beside many of their compounds, so one that has been made can seem unstable, most of all where that element is among its competing phases.", "r²SCAN can give a metal moments that are too large, or that the real one lacks, and can choose the wrong order."], "structure": {"cell": {"a": 3.229, "c": 16.031}, "sites": [["Zr", "1a", 0, 0, 0], ["Zr", "2g", 0, 0, 0.1953], ["Zr", "2g", 0, 0, 0.3901], ["Fe", "2h", 0.5, 0.5, 0.0981], ["Fe", "2h", 0.5, 0.5, 0.296], ["Zn", "1d", 0.5, 0.5, 0.5]], "relaxed_in": "r²SCAN", "starting_structure": "a calculated one from the Alexandria database"}, "values": {"filled_shells": {"Zr 4d": {"electrons_per_atom": 3.2, "centre_eV": -2.02, "lower_mark_eV": -3.9, "upper_mark_eV": -0.5}, "Fe 3d": {"electrons_per_atom": 6.9, "centre_eV": -1.62, "lower_mark_eV": -2.9, "upper_mark_eV": -0.5}, "Zn 3d": {"electrons_per_atom": 9.9, "centre_eV": -7.24, "lower_mark_eV": -7.4, "upper_mark_eV": -7.1}}, "states_at_the_fermi_level_per_eV_per_atom": 0.57, "mean_states_per_eV_per_atom_in_ranges_from_the_fermi_level": {"−1.5 to 0 eV": 1.39, "−0.3 to 0 eV": 0.74, "0 to 0.3 eV": 0.49, "0 to 1.5 eV": 0.7}, "shares_at_the_fermi_level_percent": {"Zr 4d": 48, "Fe 3d": 33, "the rest": 19}, "states_at_the_fermi_level_per_eV_per_atom_of_its_element": {"Zr 4d": 0.54, "Fe 3d": 0.46, "Zn 3d": 0.02}}, "ground_state": {"method": "r²SCAN", "program": "our DFT code", "energy_above_hull_meV_per_atom": 95, "magnetic_order": "antiferromagnetic"}, "notes_on_the_results": {"notes": ["Within 1.5 eV of the Fermi level the density of states, per eV and atom and averaged over about 0.1 eV, is highest (2.07) at −1.10 eV. It stays above half of that from −2.93 to −0.33 eV, which reaches beyond those 1.5 eV. Within 1.5 eV of the Fermi level it is lowest (0.45) at +0.20 eV."]}, "run_times": {"this_property": ["Our DFT code, r²SCAN single point with density of states (10 atoms, 363 k-points, 1,600-point k-mesh for the density of states, spin-polarised): 88 s on 16 vCPUs (AMD EPYC)."]}}